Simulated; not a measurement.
{"formula": "Ti3TaC", "space_group": "C2/m", "property": "electric field gradients and quadrupole couplings", "method": {"name": "r²SCAN", "program": "dft", "known_error": "In our tests on 74 crystals, 83 quadrupole couplings of various elements lay typically 10% from the measured ones, and within 25% four times in five, though small ones can be far off."}, "notes": ["The gradients are for atoms at rest. Vzz is the tensor's principal value of largest size. A coupling is the size of eQVzz/h, for the isotope's tabulated quadrupole moment Q (Stone, IAEA, INDC(NDS)-0833, 2021). A site's number counts its element's sites in the structure's order.", "Spin–orbit coupling is left out, which can move the gradients at and beside Ta. In our tests it moved some heavy elements' by next to nothing, and Bi's in Bi₂Se₃ by over half."], "caution": "Some of these results are doubtful; see the notes after them.", "structure": {"cell": {"a": 9.69, "b": 4.247, "c": 8.147, "beta": 115.54}, "sites": [["Ti", "4i", 0.1126, 0, 0.1875], ["Ti", "4i", 0.1224, 0, 0.6755], ["Ti", "4i", 0.3649, 0, 0.0641], ["Ta", "4i", 0.3645, 0, 0.5468], ["C", "4i", 0.1251, 0, 0.9363]], "relaxed_in": "r²SCAN", "starting_structure": "a calculated one from the Alexandria database"}, "values": {"sites": {"Ti1": {"Vzz_1e21_V_per_m2": 5.75, "asymmetry": 0.37, "Vzz_axis": "along b", "isotope": "49Ti", "quadrupole_coupling_size_MHz": 34.3, "highest_NQR_line_MHz": 7.25}, "Ti2": {"Vzz_1e21_V_per_m2": -4.96, "asymmetry": 0.14, "Vzz_axis": "towards a neighbouring C", "isotope": "49Ti", "quadrupole_coupling_size_MHz": 29.6, "highest_NQR_line_MHz": 6.33}, "Ti3": {"Vzz_1e21_V_per_m2": 7.72, "asymmetry": 0.76, "Vzz_axis": "at 87° to its shortest bond (to C)", "isotope": "49Ti", "quadrupole_coupling_size_MHz": 46.1, "highest_NQR_line_MHz": 9.28}, "Ta": {"Vzz_1e21_V_per_m2": -11.8, "asymmetry": 0.77, "isotope": "181Ta", "quadrupole_coupling_size_MHz": 902, "highest_NQR_line_MHz": 181}, "C": {"Vzz_1e21_V_per_m2": -0.41, "asymmetry": 0.73}}}, "ground_state": {"method": "r²SCAN", "program": "dft", "energy_above_hull_meV_per_atom": 100, "magnetic_order": "none"}, "notes_on_the_results": {"notes": ["At Ta and C, a coarser mesh of k-points may change the gradient by up to a quarter, or by 0.04 × 10²¹ V/m² where it is small."]}, "run_times": {"this_property": ["r²SCAN single point with electric field gradients, 2 runs (10 atoms): 27 s (1,323 k-points) and 38 s (3,000 k-points) on 16 vCPUs (AMD EPYC)."]}}